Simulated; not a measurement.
{"formula": "BaAg2GeSe2S2", "space_group": "C2", "property": "Bader charges", "method": {"name": "r²SCAN+rVV10, with Bader's analysis of the density", "program": "our DFT code", "known_error": "In our tests on over 100 crystals, our DFT code's and VASP's mean charges of an element differed by 0.01 e in the median, and by about 0.3 e at most, in perchlorates, where our DFT code's match a calculation with all the electrons."}, "notes": ["A Bader charge is not an oxidation state: in a salt it's usually smaller, and in an alloy it also counts how the atoms share the space.", "Our own script averages the atoms' charges, and gives any maximum of the density on a bond between two like atoms of a non-metal or metalloid to those atoms.", "The remaining notes are on the crystal's structure and ground state.", "r²SCAN+rVV10 puts Cu's and Ag's filled d levels too high, so such a compound's gap is typically 0.6 to 1.1 eV too narrow, and can close."], "values": {"mean_charges_e": {"Ag": 0.33, "Ba": 1.51, "Ge": 1.24, "Se": -0.78, "S": -0.93}, "mean_basin_volumes_Å3": {"Ag": 21.7, "Ba": 26.6, "Ge": 13.7, "Se": 30.1, "S": 27.5}}, "structure": {"cell": {"a": 9.76, "b": 8.09, "c": 6.895, "beta": 133.08}, "sites": [["Ag", "2a", 0, 0, 0], ["Ag", "2a", 0, 0.3772, 0], ["Ba", "2b", 0, 0.7031, 0.5], ["Ge", "2b", 0, 0.212, 0.5], ["Se", "4c", 0.1964, 0.0455, 0.8846], ["S", "4c", 0.1829, 0.3656, 0.489]], "relaxed_in": "r²SCAN+rVV10", "starting_structure": "a calculated one from the Open Quantum Materials Database"}, "ground_state": {"method": "r²SCAN+rVV10", "program": "our DFT code", "energy_above_hull_meV_per_atom": 4, "magnetic_order": "none"}, "run_times": {"this_property": ["Our DFT code, r²SCAN+rVV10 single point with Bader charges (8 atoms, 192 k-points): 43 s on 4 vCPUs (AMD EPYC)."]}}